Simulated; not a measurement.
{"material": "amorphous Hf₅₉Zr₃₅Ba₆ oxide", "family": "amorphous high-κ oxides", "design": {"base": "Hf", "second": "Zr", "second_percent": 35, "third": "Ba", "third_percent": 6, "fourth": null, "fourth_percent": 0, "nitrogen": 0}, "nominal_atomic_percent": {"Ba": 2.04, "Hf": 20.07, "O": 65.99, "Zr": 11.9}, "method": "One cell of this glass, which learned potentials quenched from the melt and DFT then relaxed. One cell's values scatter about the glass's. Springs kept the hot anions from pairing. So fast a quench leaves more disorder than a real glass has, and the composition may really crystallise or unmix. VASP then calculated the cells in r²SCAN+rVV10 at one k-point, without spin. A cell counts as relaxed if no force is over 0.15 eV/Å. A learned potential proposes how the ions follow a strain or a field, and directions in which it slides are pinned. That can leave one cell's modulus a fifth too high. The moduli are Voigt's averages, an upper bound. Neighbours are counted within 1.32 times the cation's usual distance to its three nearest anions, and their means are over the cations. The mean bond length averages each kind of bond's median. The formation energy is from the elements' crystals and molecules, whose runs had their own cutoff and k-meshes, with no correction. The electrons' responses are plain r²SCAN's. The spectrum is of independent electrons on a finer mesh, with the empty bands raised by HSE06's shift. Tauc's line is fitted where α is 30,000 to 200,000 per cm, and no gap is given where it ends well below the cells' lowest transitions. The index is at 633 nm, from ε∞ in a finite field, with that spectrum's dispersion.", "check_against_measurements": {"summary": "Against measurements on dense films and bulk glasses of oxides and oxynitrides, this method's mean error, and its root-mean-square error in a change, were: density 1% low and 5% (45 cases); Young's modulus 18% low and 21% (29 cases); index 1% high and 3% (34 cases); dielectric constant κ 3% low and 37% (76 cases); Tauc gap 13% low and 23% (31 cases, and 1 with no value). Over amorphous materials of all sorts, they were 1% high and 2% for 50 bond lengths, and 1% high and 13% for 53 coordination numbers. No formation energy or thermal conductivity was compared.", "properties": {"density": {"bar": "met", "least_change_taken_as_resolved": "12%"}, "Young's modulus": {"bar": "missed, with an error in a change of 21% (23% among films), against a bar of 11% and 64% for predicting no change", "least_change_taken_as_resolved": "26%"}, "refractive index": {"bar": "missed, with an error in a change of 4.1% among films, against a bar of 3.5% and 19% for predicting no change", "least_change_taken_as_resolved": "7%"}, "dielectric constant κ": {"bar": "missed, with an error in a change of 37% (45% among films), against a bar of 15% and 90% for predicting no change", "least_change_taken_as_resolved": "57%"}, "Tauc gap": {"bar": "missed, with an error in a change of 23%, against a bar of 9% and 39% for predicting no change", "least_change_taken_as_resolved": "26%"}, "mean bond length": {"bar": "missed, with an error in a change of 2.7% among films, against a bar of 2% and 22% for predicting no change", "least_change_taken_as_resolved": "4%"}, "mean coordination number": {"bar": "missed, with an error in a change of 13% (15% among films), against a bar of 10% and 69% for predicting no change", "least_change_taken_as_resolved": "17%"}}}, "known_limit": "In the comparison with measurements, five of nine films with much La or Zr had a calculated κ of 1.6 to 1.8 times the measured one, though two of LaLuO₃ had a third too little. So a rise in κ that comes from adding either may not be real.", "atoms_in_the_cell": {"Ba": 2, "Hf": 20, "O": 66, "Zr": 12}, "density_g_per_cm3": 7.607, "youngs_modulus_gpa": 135.837, "mean_coordination": 6.5, "mean_bond_length_angstrom": 2.17, "formation_energy_ev_per_atom": -3.685, "bulk_modulus_gpa": 129.2, "shear_modulus_gpa": 51.268, "failures": [], "structure_from_the_learned_potential": {"cubic_cell_side_angstrom": 10.944, "positions_angstrom": {"Ba": [[6.498, 8.417, 9.612], [9.216, 6.301, 3.758]], "Hf": [[6.773, 4.272, 9.159], [0.939, 0.442, 7.459], [9.632, 6.595, 10.051], [3.895, 10.063, 4.082], [0.571, 0.327, 10.93], [1.832, 3.215, 0.779], [6.454, 3.786, 1.87], [9.652, 2.789, 9.625], [4.018, 10.057, 7.769], [9.657, 1.465, 2.368], [1.248, 6.761, 1.547], [0.87, 9.37, 3.398], [4.1, 5.185, 7.769], [9.573, 8.581, 7.598], [9.152, 10.312, 4.943], [1.116, 4.451, 8.214], [3.322, 9.018, 0.31], [6.956, 1.508, 4.287], [10.226, 3.232, 5.726], [1.448, 1.739, 3.892]], "O": [[0.867, 1.72, 5.922], [5.418, 0.556, 3.442], [0.53, 4.9, 5.996], [7.252, 5.541, 2.342], [6.117, 4.568, 0.053], [0.734, 7.081, 3.528], [4.558, 4.276, 5.917], [9.441, 1.854, 0.392], [2.707, 3.58, 7.354], [5.836, 3.348, 3.846], [8.564, 4.252, 5.362], [2.294, 7.259, 10.717], [6.209, 2.189, 6.117], [0.546, 3.594, 10.129], [8.741, 4.65, 9.836], [10.466, 3.196, 7.765], [4.746, 5.003, 2.266], [8.741, 1.446, 5.657], [1.771, 8.749, 1.754], [5.437, 8.709, 7.088], [3.037, 5.872, 4.382], [3.227, 2.301, 4.855], [10.628, 8.475, 9.355], [10.459, 6.23, 0.979], [4.786, 7.353, 0.91], [0.711, 1.654, 1.683], [3.741, 8.63, 9.202], [2.722, 6.611, 7.237], [8.174, 10.103, 8.084], [2.827, 5.023, 9.355], [2.311, 1.463, 10.722], [1.714, 9.837, 10.305], [8.231, 0.132, 3.159], [5.194, 5.995, 9.273], [7.284, 8.238, 2.934], [10.424, 10.306, 6.563], [8.502, 7.807, 0.288], [1.991, 9.669, 7.559], [0.31, 7.704, 6.798], [10.812, 0.904, 9.119], [7.236, 10.187, 0.642], [7.922, 2.568, 2.698], [7.059, 10.53, 5.457], [5.014, 3.198, 8.615], [3.736, 3.405, 0.189], [4.268, 9.721, 2.014], [10.783, 0.254, 3.89], [8.562, 8.403, 5.753], [5.732, 1.977, 0.701], [5.504, 0.519, 8.234], [0.395, 6.133, 8.97], [2.238, 8.826, 4.765], [8.466, 7.156, 8.472], [2.288, 5.171, 1.222], [10.568, 2.844, 3.743], [2.282, 0.026, 3.284], [2.298, 3.237, 2.799], [7.797, 2.425, 8.695], [6.476, 6.387, 4.818], [10.267, 10.396, 1.327], [9.814, 8.909, 3.515], [4.509, 10.734, 10.649], [3.012, 1.049, 8.132], [6.491, 5.13, 7.404], [4.056, 0.011, 5.897], [4.98, 8.367, 4.176]], "Zr": [[4.108, 2.154, 6.653], [4.07, 5.496, 0.024], [3.749, 4.142, 3.912], [1.592, 6.796, 5.46], [6.514, 8.426, 5.513], [5.689, 0.12, 1.41], [5.776, 6.946, 2.701], [7.342, 0.809, 7.435], [6.607, 4.532, 5.547], [1.621, 7.918, 8.768], [8.607, 9.191, 1.682], [4.214, 1.757, 9.996]]}}, "structure_relaxed_by_dft": {"cubic_cell_side_angstrom": 10.938, "positions_angstrom": {"Ba": [[6.496, 8.407, 9.616], [9.215, 6.294, 3.763]], "Hf": [[6.777, 4.28, 9.149], [0.951, 0.44, 7.454], [9.63, 6.582, 10.052], [3.883, 10.067, 4.075], [0.561, 0.338, 10.928], [1.832, 3.216, 0.772], [6.447, 3.793, 1.863], [9.655, 2.777, 9.611], [4.008, 10.048, 7.77], [9.664, 1.468, 2.371], [1.251, 6.753, 1.546], [0.852, 9.379, 3.366], [4.106, 5.172, 7.766], [9.561, 8.572, 7.601], [9.154, 10.31, 4.955], [1.116, 4.461, 8.187], [3.32, 9.019, 0.308], [6.957, 1.511, 4.281], [10.215, 3.225, 5.725], [1.45, 1.741, 3.885]], "O": [[0.862, 1.714, 5.914], [5.416, 0.547, 3.45], [0.521, 4.893, 5.998], [7.251, 5.552, 2.324], [6.114, 4.562, 0.045], [0.732, 7.086, 3.519], [4.549, 4.266, 5.917], [9.49, 1.785, 0.37], [2.702, 3.564, 7.357], [5.828, 3.346, 3.834], [8.549, 4.237, 5.344], [2.303, 7.245, 10.717], [6.206, 2.188, 6.104], [0.551, 3.583, 10.116], [8.743, 4.64, 9.836], [10.459, 3.19, 7.758], [4.746, 5.01, 2.255], [8.736, 1.45, 5.664], [1.78, 8.742, 1.743], [5.441, 8.724, 7.087], [3.049, 5.876, 4.379], [3.219, 2.3, 4.853], [10.612, 8.466, 9.355], [10.46, 6.201, 0.98], [4.779, 7.362, 0.906], [0.719, 1.657, 1.693], [3.741, 8.621, 9.2], [2.711, 6.596, 7.236], [8.172, 10.105, 8.083], [2.828, 5.027, 9.342], [2.312, 1.449, 10.73], [1.7, 9.828, 10.295], [8.237, 0.144, 3.163], [5.207, 5.992, 9.264], [7.263, 8.263, 2.952], [10.423, 10.293, 6.571], [8.514, 7.801, 0.308], [1.993, 9.652, 7.549], [0.297, 7.69, 6.795], [10.814, 0.903, 9.098], [7.24, 10.187, 0.646], [7.923, 2.577, 2.682], [7.064, 10.532, 5.451], [5.016, 3.205, 8.602], [3.733, 3.41, 0.173], [4.253, 9.725, 2.013], [10.771, 0.264, 3.892], [8.551, 8.4, 5.762], [5.725, 1.985, 0.712], [5.477, 0.545, 8.22], [0.401, 6.127, 8.988], [2.23, 8.826, 4.749], [8.46, 7.133, 8.476], [2.289, 5.162, 1.228], [10.564, 2.848, 3.74], [2.269, 0.024, 3.279], [2.306, 3.234, 2.79], [7.795, 2.423, 8.694], [6.464, 6.388, 4.806], [10.308, 10.362, 1.372], [9.8, 8.901, 3.529], [4.515, 10.729, 10.641], [2.992, 1.045, 8.134], [6.486, 5.131, 7.389], [4.033, 0.01, 5.898], [4.959, 8.368, 4.172]], "Zr": [[4.107, 2.148, 6.658], [4.067, 5.504, 0.021], [3.745, 4.135, 3.906], [1.602, 6.824, 5.454], [6.507, 8.428, 5.5], [5.685, 0.121, 1.415], [5.761, 6.945, 2.706], [7.329, 0.819, 7.436], [6.598, 4.531, 5.538], [1.622, 7.913, 8.776], [8.605, 9.194, 1.698], [4.207, 1.757, 9.993]]}}, "run_times": ["melt and quench on the learned potential PET-MAD-S 1.6 (with VASP's single points, to correct its pressure), 6 runs (100 atoms): 5,868 to 10,752 s each on 4 vCPUs (AMD EPYC).", "r²SCAN+rVV10 relaxation in VASP, 6 runs (100 atoms): 327 to 1,220 s each on 16 vCPUs (AMD EPYC, Intel Xeon).", "r²SCAN response to a field in VASP, 4 runs (100 atoms): 2,246 to 3,291 s each on 16 vCPUs (AMD EPYC).", "r²SCAN+rVV10 force constants in VASP, 4 runs (100 atoms): 708 to 1,133 s each on 16 vCPUs (AMD EPYC).", "r²SCAN+rVV10 elastic constants in VASP, 6 runs (100 atoms): 1,018 to 1,531 s each on 16 vCPUs (AMD EPYC, Intel Xeon).", "HSE06 levels in VASP, 4 runs (100 atoms): 276 to 477 s each on 16 vCPUs (AMD EPYC).", "r²SCAN optical spectrum in VASP, 4 runs (100 atoms): 718 to 1,549 s each on 16 vCPUs (AMD EPYC, Intel Xeon)."]}